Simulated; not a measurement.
{"material": "amorphous Al₀.₈Si₀.₂O₁.₃₇N₀.₁₅ on GaN", "family": "amorphous insulators on GaN and silicon carbide", "design": {"channel": "GaN", "host": "Al", "guest": "Si", "share": 0.2, "nitrogen": 0.1}, "what": "band alignment of amorphous Al₀.₈Si₀.₂O₁.₃₇N₀.₁₅ on GaN(0001)", "method": "The line-up is the mean of 10 stacks in r²SCAN, and the insulator's edges are the median of 6 vibrating cells in dielectric-dependent PBE0. All were quenched with the learned potential PET-MAD. The channel's edges are HSE06's, with spin–orbit coupling. The code is our DFT code, but for the channel's lattice and spin–orbit shift and the permittivity, which are VASP's. The interfaces are abrupt, with no interlayer. A stack has a gap if r²SCAN gives it over 0.3 eV at its one k-point. The others are averaged in, and the barriers are unsound if they are the majority. VASP is version 6.6.1, in our patched build r9 for the channel, and our patched build r10 for the permittivity. Stacks and cells of the glass are tested by their structures, with limits of our own, and those that fail are left out of the means. A stack fails if no chain of bonds leads through its insulator, if it holds a molecule of N₂, or if it partly crystallised. A cell of the glass fails for either of the last two reasons, and also counts as partly crystallised if neighbouring cations' bond-order vectors q₆ overlap by over 0.5 on average. One with a bond between two anions is also run in r²SCAN on 2×2×2 k-points, and fails unless it has a gap of at least 0.5 eV there. Any that fail several tests are counted under only one. The method's own check against measurements was made without these tests. PET-MAD gives forces in two ways, as the gradient of its energy and by a quicker direct prediction, which needn't agree with it. The glass alone was quenched with the gradient. The stacks, and the glasses in the method's own check against measurements, were quenched with the direct forces. On average, the middles of the stacks' films are 97% as dense as the glass. In 1 of the 10 stacks that count, the film has a bond between two anions. The optical permittivity is from r²SCAN in VASP.", "check_against_measurements": {"summary": "Barriers for holes were compared with 18 photoemission values from three groups, mostly of simple oxides on GaN. A change of insulator within one group's values was 0.63 eV off, against 1.03 eV for predicting no change, but among the metal oxides alone it was hardly better than predicting no change. Barriers for electrons failed the same check (1.6 eV off, no better than no change), and oxynitrides, the interface's own dipole and the other properties are unchecked.", "properties": {"barrier for holes": {"bar": "missed, with an error in a change of 0.63 eV, where 0.5 was allowed and predicting no change gives 1.03", "least_change_taken_as_resolved": "0.65 eV"}}, "failed": {"barrier for electrons": "an error in a change of 1.63 eV, against a bar of 0.50 and 1.60 for predicting no change"}}, "known_limit": "Against 12 measured cases on GaN and SiC, ten of this method's conduction edges were within about 0.8 eV, as often high as low. MgO's was about 3 eV too low, and that of an oxide of Al and Ti 1.5 eV too high. So a change in the barrier for electrons between insulators was no better than predicting none.", "caveats": ["By our own rule, a cell is partly crystallised if its cations' strongest Bragg peak is over half a perfect crystal's. Glassy ones have 0.15 to 0.4 of it, and some lie between.", "The hybrid's gaps of these glasses can miss those of real films by about 2 eV either way. Silica's is 9.9 eV against a measured 8.9 (Afanas'ev and Stesmans, 2000), and MgO's barriers on GaN are 2.3 eV for holes and 0.1 for electrons, against a measured 1.2 and 2.8 (Supardan and colleagues, 2019)."], "against_photoemission": "This very pair wasn't compared. In the check's Al₂O₃ on GaN, the insulator's conduction edge over the channel's valence edge is 0.13 eV above the median of 3 series of measurements (whose values span 0.8 eV), and the barrier for holes is within 0.1 eV of the median of 2 series of measurements (whose values span 0.8 eV). Nitrogen moves the valence edge, and this design may miss by another amount.", "percent_of_stacks_with_a_gap": 80.0, "channel_gap_ev": 3.154, "values": {"electron_barrier_ev": 2.93, "hole_barrier_ev": 0.703, "insulator_gap_ev": 6.787, "density_g_cm3": 2.799, "optical_permittivity": 2.702}, "standard_errors_of_sampling": {"electron_barrier_ev": 0.138, "hole_barrier_ev": 0.146, "insulator_gap_ev": 0.069, "density_g_cm3": 0.034, "optical_permittivity": 0.026}, "tests_of_the_structures": {"stacks": {"calculated": 10, "passed": 10}, "cells_of_the_glass": {"calculated": 6, "passed": 6}}, "definitions": "The barrier for holes is the channel's valence edge less the insulator's, and that for electrons is the insulator's conduction edge less the channel's. By our own rule, the glass's valence edge passes over one filled level for every 20 anions, which in oxides usually puts it 0.2 to 0.7 eV under the highest, and with nitrogen can put it further. Its conduction edge passes over up to as many empty levels that are spread over fewer than ten atoms.", "run_times": ["r²SCAN and HSE06 on the channel's crystal in our DFT code (4 atoms): 11 s on 16 vCPUs (Intel Xeon).", "melt and quench of the insulator on the channel with PET-MAD, 10 runs (303 atoms): 729 to 2,901 s each on 16 vCPUs (AMD EPYC, Intel Xeon).", "r²SCAN relaxation of the stack in our DFT code, 10 runs (393 atoms): 311 to 972 s each on 16 vCPUs (AMD EPYC, Intel Xeon).", "melt, quench and vibrations of the glass with PET-MAD, on its energy's gradient, 6 runs (126 atoms): 3,563 to 4,155 s each on 4 vCPUs (AMD EPYC).", "r²SCAN relaxation of the glass in our DFT code, 6 runs (126 atoms): 113 to 587 s each on 16 vCPUs (AMD EPYC, Intel Xeon).", "levels of the glass in our DFT code, once with HSE06 and twice with dielectric-dependent PBE0, 6 runs (126 atoms): 143 to 424 s each on 16 vCPUs (AMD EPYC, Intel Xeon)."]}